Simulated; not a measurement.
{"formula": "Mn3Ni3AsP2", "space_group": "P-62m", "property": "magnetic moments under pressure", "method": {"name": "r²SCAN, from cells of slightly less and more volume with the shape and atoms relaxed, at 0 K", "program": "dft", "known_error": "In our tests of r²SCAN on three strongly magnetic metals, the net moment's fall with pressure was within 12% of the measured one in two of them, but three times too small in YFe₂, and in 29 crystals whose d ln m/d ln V was 1 or more, another meta-GGA found no magnetic order in half, and typically differed by a factor of two in the rest."}, "notes": ["r²SCAN can give V, Cr or Mn moments that are too large, or that the real metal lacks, and may then make it far too soft. In one test, on ten metals in which a third or more of the atoms were of those elements and had at least 1 μB, three bulk moduli were 24 to 43% below the measured ones, and the rest within 18%.", "The remaining notes are on the crystal's structure and ground state.", "r²SCAN can give a metal moments that are too large, or that the real one lacks, and can choose the wrong order.", "r²SCAN's large moments on Mn made several metals' volumes over 5% too large in our tests."], "caution": "The crystal's structure or ground state is in some doubt; see the notes after the results.", "structure": {"cell": {"a": 5.985, "c": 3.652}, "sites": [["Mn", "3f", 0.4192, 0, 0], ["Ni", "3g", 0.7385, 0, 0.5], ["As", "1a", 0, 0, 0], ["P", "2d", "1/3", "2/3", 0.5]], "relaxed_in": "r²SCAN", "starting_structure": "a calculated one from the Open Quantum Materials Database"}, "values": {"log_moment_slope_with_log_volume": 0.88, "hydrostatic_bulk_modulus_GPa": 130}, "ground_state": {"method": "r²SCAN", "program": "dft", "energy_above_hull_meV_per_atom": 25, "magnetic_order": "antiferromagnetic"}, "notes_on_the_results": {"notes": ["With 2% less and more volume (steps of 0.02 in ln V), and the shape and atoms relaxed, in the same magnetic order, the pressure changes by +2.70 and −2.48 GPa, which is a bulk modulus of 130 GPa. Each 1% of volume changes a by 0.31% and c by 0.38%.", "The integral of the spin density's size, which is 1.40 μB per atom, changes by −1.79% when squeezed and by +1.73% when stretched, so d ln m/d ln V is 0.88.", "The remaining notes are on the crystal's structure and ground state.", "A non-collinear magnetic order, of which none was calculated, is likely to be lower.", "In its magnetic order, a distortion shifts atoms by up to 0.01 Å, which is averaged out in the structure that is given."]}, "run_times": {"this_property": ["r²SCAN relaxation in a fixed cell, 6 runs (18 atoms, 392 k-points, spin-polarised): from 40 s (3 steps) to 57 s (4 steps) on 16 vCPUs (AMD EPYC), summing to 4.8 min."]}}